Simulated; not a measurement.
{"formula": "PbIn2UCl8", "space_group": "P2/m", "property": "magnetic ordering temperature, exchange couplings and magnons", "method": {"name": "r²SCAN+rVV10 fit to collinear orders' energies, with a classical Monte Carlo", "program": "The DFT code and UppASD 6.0.2", "known_error": "Our tests had too few crystals with such spins to give its error."}, "notes": ["These values belong to the calculated collinear order, which may well not be the real one, and another order would have others.", "The couplings are from the energies of collinear orders, with the relaxed crystal held. 14 runs were made, in cells of up to 24 atoms. The k-meshes have 24 to 36 points.", "The Curie–Weiss temperature is much rougher than an ordering temperature, and can have the wrong sign where couplings compete.", "With the same couplings, quantum spins S would have mean-field and Curie–Weiss temperatures (S + 1)/S times as large as these classical ones.", "The remaining notes are on the crystal's structure and ground state.", "A partly filled 5f shell has several states in r²SCAN, and a calculation can end in one that is up to 0.1 eV per atom above the lowest, with another gap and another ranking of the magnetic orders. In our tests against measurement, r²SCAN bound uranium's fluorides and chlorides too strongly, by 0.06 to 0.24 eV per atom, and most at its highest valences.", "The ground state's moments on uranium are the spins alone, without the orbital moments that spin–orbit coupling brings. The real moments on uranium, and their order, may be quite different, or they may vanish.", "r²SCAN puts the filled 5f levels of uranium too high and the empty ones too low, so the real gap may be much wider than r²SCAN's, as it was by 1.5 to 2 eV in our tests of three dioxides.", "With spin–orbit coupling a gap in r²SCAN+rVV10 is usually too narrow, so it needn't be nearer the real one than the gap without.", "r²SCAN+rVV10 can choose the wrong magnetic order, or give one to a crystal that really has none."], "caution": "Some of these results are doubtful; see the notes after them.", "structure": {"cell": {"a": 7.516, "b": 8.841, "c": 5.73, "beta": 101.75}, "sites": [["Pb", "1a", 0, 0, 0], ["In", "2l", 0.5, 0.241, 0.5], ["U", "1b", 0, 0.5, 0], ["Cl", "2m", 0.2307, 0, 0.4614], ["Cl", "2n", 0.1981, 0.5, 0.4223], ["Cl", "4o", 0.2209, 0.2713, 0.9342]], "relaxed_in": "r²SCAN+rVV10", "starting_structure": "a calculated one from the Alexandria database"}, "values": {"curie_temperature_K": null}, "ground_state": {"method": "r²SCAN+rVV10", "program": "dft", "energy_above_hull_meV_per_atom": 96, "magnetic_order": "ferromagnetic", "kind_of_order_is_decided_in_this_method": false}, "notes_on_the_results": {"notes": ["Because of the f moments of U, none of the figures below is given as a value.", "They are fitted to E = −Σ J e·e over pairs of unit vectors, so a positive J favours parallel spins. There are 4 couplings, out to 8.8 Å, which take in those of longer bonds. Of the couplings, 1 is too small to tell from none, and taken as none. The fit misses the energies by 0.00 meV per spin, where those energies span 0.45 meV per spin. The spins are U 2.0 μB, by the orders' net moments. Spin–orbit coupling is left out, and the functional describes the f moments of U badly, so what follows may be far from the truth. One of the orders lies 0.11 meV per spin below the calculated order.", "The chief couplings in meV, each with the first atom's number of such neighbours: U–U +0.15 (2 at 5.73 Å), +0.01 (2 at 7.52 Å), −0.07 (2 at 8.47 Å).", "All of one atom's couplings add up to: U +0.20 meV.", "Cooled in UppASD, the model ends in a spiral or canted state, 0.11 meV per spin below this order. That gain is 53.6% of the cooled state's energy. In that state the U–U pairs at 7.52 Å that are parallel in this order have a mean cosine of −1.00, and the U–U pairs at 8.47 Å that are parallel in this order have a mean cosine of −1.00.", "In a classical Monte Carlo (UppASD) the cooled state orders at 0.61 K, against 1.6 K in mean field. That state isn't the collinear order that was calculated. In one direction its order has next to no stiffness, since its layers or chains are hardly coupled or since couplings cancel, and a lone layer or chain of such spins never quite orders. So the Monte Carlo's figure is only an estimate: the temperature at which the order spreads across the finite sample that was simulated, or across one of its layers. Whether and where the real crystal orders would depend on its anisotropy and on quantum fluctuations, which are left out. The Curie–Weiss temperature is +0.76 K for these classical spins.", "The remaining notes are on the crystal's structure and ground state.", "The crystal's relaxation moved far from the starting structure.", "The magnetic order is undecided, since the lowest states are too close to rank with confidence.", "The gap depends on the order: in r²SCAN+rVV10 and on the same k-points, another state, with opposed spins and no net moment, has a gap that is 0.09 eV wider."]}, "run_times": {"this_property": ["r²SCAN+rVV10 single point, 14 runs (24 atoms, spin-polarised): from 9 s to 38 s (both of those: 24 k-points) on 16 vCPUs, summing to 5.6 min.", "UppASD, classical Heisenberg Monte Carlo temperature scan with the model's ground state (1 spin and 3 couplings per cell, supercells of some thousands of spins): 54 s on 16 vCPUs (AMD EPYC).", "Together these used 1.7 vCPU-hours."]}}